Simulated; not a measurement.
{"formula": "MgBeSi2P4", "space_group": "I-4", "property": "refractive index and optical absorption", "method": {"name": "r²SCAN by independent particles, moved to HSE06's gap, without excitons, local fields, phonons or spin–orbit coupling", "program": "dft", "known_error": "In our tests on 54 crystals with direct gaps over 1.2 eV, it missed the refractive index measured below the gap by 3% on average, while Abbe numbers were about a quarter too high, and absorption near the edge was often only half the measured."}, "notes": ["The onsets share the error of HSE06's gap. In our tests on 150 semiconductors to which it gave 1 to 4 eV, HSE06 missed the measured gap by 0.3 eV on average, and was up to about 1 eV too narrow in ionic ones.", "The remaining notes are on the crystal's structure and ground state.", "The gap in r²SCAN is typically 20 to 30% too narrow, by our tests."], "caution": "Some of these results are doubtful; see the notes after them.", "structure": {"cell": {"a": 5.368, "c": 10.417}, "sites": [["Mg", "2a", 0, 0, 0], ["Be", "2c", 0, 0.5, 0.25], ["Si", "2b", 0, 0, 0.5], ["Si", "2d", 0, 0.5, 0.75], ["P", "8g", 0.2288, 0.2354, 0.3657]], "relaxed_in": "r²SCAN", "starting_structure": "a calculated one from the Open Quantum Materials Database"}, "values": {"refractive_index_at_long_wavelengths": 2.86, "electronic_permittivity": 8.17, "refractive_index_at_589_nm": 3.11, "refractive_index_at_589_nm_by_polarisation": {"across c": 3.09, "along c": 3.14}, "birefringence_at_long_wavelengths": 0.032, "birefringence_at_589_nm": 0.046, "abbe_number": null, "onset_of_direct_absorption_at_1_per_μm_eV": 2.79, "onset_above_band_gap_eV": 0.81, "onset_of_direct_absorption_at_10_per_μm_eV": 3.24, "direct_absorption_at_589_nm_per_μm": 0.065, "efficiency_of_an_ideal_solar_cell_0.5_μm_thick_by_direct_absorption_percent": 8.1}, "ground_state": {"method": "r²SCAN", "program": "dft", "energy_above_hull_meV_per_atom": 54, "magnetic_order": "none"}, "notes_on_the_results": {"notes": ["Every transition is moved up by 0.40 eV, which makes the least direct gap 1.97 eV, as in HSE06. That is also its band gap.", "The transition across r²SCAN's least direct gap, at Γ, is weak: its Kane energy 2|p|²/m is 0.02 eV, as a mean over polarisations (0.03 across c and 0.00 along c). That is summed over the 2 transitions within about 0.03 eV of the lowest. The first transition at that point whose mean Kane energy is 1 eV or more lies 2.24 eV higher.", "Direct absorption that is under 1 per μm, but can still matter in a thick piece, begins at the least direct gap of 1.97 eV.", "The polarisations' onsets lie close together: their spread, from where one reaches 1 per μm to where all do, is 0.04 eV.", "Up to 9 eV, the mean ε₂, smoothed, has peaks of 16 at 4.6 eV and 20 at 5.5 eV.", "Light of 589 nm lies above the direct gap, so the index there is the real part of a complex one, which we haven't tested and which can change fast with the wavelength. The mean index rises by 0.2251 from 656 to 486 nm, for an Abbe number of 9.4, which doesn't count, since the crystal absorbs at or near those wavelengths.", "Sunlight (AM1.5G) offers 15.2 mA/cm² above the band gap of 1.97 eV, of which a film 500 nm thick on a mirror, with no reflection at its front, absorbs 5.3. With only the radiative loss of a perfect absorber with that gap, a film's efficiency would be 8.1%."]}, "run_times": {"this_property": ["HSE06 single point with band energies (8 atoms, 75 k-points, bands at 4 k-points): 11 s on 16 vCPUs (AMD EPYC).", "r²SCAN single point with independent-particle optics, 2 runs (8 atoms, 128 k-points): 9 s (1 k-point for the optics, 14 empty bands) and 53 s (30 empty bands) on 4 vCPUs (AMD EPYC).", "Together these used 7.1 vCPU-minutes."]}}